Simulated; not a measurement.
{"formula": "KCuZrSe3", "space_group": "Cmcm", "property": "point defect", "of": {"defect": "N on Se's site", "site": ["Se", "8f", 0, 0.3765, 0.5541]}, "method": {"name": "r²SCAN supercell at one k-point, searched from several starting structures in PBEsol, corrected for its size, and set against HSE06's band edges", "program": "VASP 6.6.1, with our DFT code for the band edges and the permittivity, and pydefect 0.10.1 for the correction", "known_error": "Twenty-four acceptors' levels were 0.26 eV from measured ones on average, and mostly too deep; formation energies were 0.5 eV off for Schottky and Frenkel pairs, nearly all in halides, and a like calculation of neutral oxygen vacancies was 0.8 eV off."}, "notes": ["N₂ is taken as no richer than at 1000 K and 1 bar, and all else is at 0 K.", "Only the nearest neighbours are listed, so longer bonds may be left out.", "The remaining notes are on the crystal's structure and ground state.", "r²SCAN puts Cu's and Ag's filled d levels too high, so such a compound's gap is typically 0.6 to 1.1 eV too narrow, and can close."], "caution": "Some of these results are doubtful; see the notes after them.", "structure": {"cell": {"a": 3.898, "b": 14.682, "c": 10.206}, "sites": [["K", "4c", 0, 0.2519, 0.25], ["Cu", "4c", 0, 0.5328, 0.25], ["Zr", "4a", 0, 0, 0], ["Se", "4c", 0, 0.9328, 0.25], ["Se", "8f", 0, 0.3765, 0.5541]], "relaxed_in": "r²SCAN", "starting_structure": "a calculated one from the Materials Project"}, "values": {"host_band_gap_eV": 1.01, "stable_charges": [0, -1], "transition_levels": [{"charges": "0/-1", "above_valence_band_eV": 0.0, "below_conduction_band_eV": 1.01, "kind": "shallow acceptor"}], "formation_energy_with_fermi_level_at_valence_band_top_eV": {"0": 1.48, "-1": 1.48}, "formation_energy_with_fermi_level_in_mid_gap_eV": 0.97, "growth_for_these_energies": {"favours_the_defect": "most", "chemical_potentials_from_elements_at_0_K_eV": {"N": -1.03, "Se": -1.07}, "in_equilibrium_with": ["elemental Cu", "N₂ gas at 1000 K and 1 bar", "solid K₄ZrSe₄ (structure by analogy)", "solid Zr₂N₂Se from the Materials Project"]}}, "ground_state": {"method": "r²SCAN", "program": "our DFT code", "energy_above_hull_meV_per_atom": 0, "magnetic_order": "none"}, "notes_on_the_results": {"notes": ["Charges from +1 to −1 were calculated, in a supercell of 60 atoms whose images lie 10.2 Å apart. There, at one mean-value k-point, away from Γ, VASP relaxed nine defect structures with PBEsol, and then, with r²SCAN, the best at each charge that the defect held. A relaxation stops, often at its first step in the second functional, once it is predicted to gain under 4 meV more in the first or 8 meV in the second, and that gain is counted. One that runs out of steps may have up to 50 meV left. The size correction (after Kumagai and Oba) uses a static permittivity of 8 to 137 by axis, from our DFT code's perturbation theory with r²SCAN. That functional gives this crystal a direct gap of only 0.51 eV, so the permittivity is a rough one, from a coarse k-mesh that avoids the points of high symmetry. Of two sites it is on the one that is lowest at a charge of −1, by 0.51 eV in PBEsol. Its other charges were started only there, and on another site its levels may differ.", "Aligned by the mean electrostatic potential, HSE06's valence-band top lies 0.39 eV below r²SCAN's, and its conduction-band bottom 0.11 eV above r²SCAN's, whose gap is 0.51 eV with the supercell's settings. Unless it is said below, a deep level stays put while those edges move, so its depth changes by that edge's shift.", "The level (0/−1) is shallow: no deeper state of its hole was found by a search that began in PBEsol, and a hydrogen-like model with a calculated band mass of 0.44 free-electron masses binds it by under 0.01 eV.", "At a charge of −1, it has 2 Zr at 2.00 Å and 1 Cu at 2.02 Å, where Se had 1 Cu at 2.40 Å, 2 Zr at 2.72 Å and 2 K at 3.37 Å (of which 2 K are now 3.69 Å away), and lies 0.7 Å off the site."]}, "run_times": {"this_property": ["Our DFT code, r²SCAN single point (12 atoms, 48 k-points): 15 s on 4 vCPUs (Intel Xeon Platinum 8488C).", "Our DFT code, HSE06 single point with band energies (12 atoms, 81 k-points, bands at 3 k-points): 5.0 min on 16 vCPUs (Intel Xeon).", "Our DFT code, r²SCAN single point with band energies (12 atoms, 81 k-points, bands at 4 k-points): 9 s on 4 vCPUs (AMD EPYC).", "Our DFT code, r²SCAN DFPT permittivity and Born charges with their ground state (12 atoms, 48 k-points): 2.6 min on 16 vCPUs (AMD EPYC).", "Our DFT code, r²SCAN DFPT Γ-point phonons with their ground state (12 atoms, 48 k-points): 41 min on 16 vCPUs (Intel Xeon).", "pydefect, finite-size charge corrections, 8 runs: 2 to 4 s each on 4 vCPUs (AMD EPYC), summing to 25 s.", "Its runs, timed or not, include those on the perfect crystal, and any on an element, but not those behind its hull of competing phases."]}}